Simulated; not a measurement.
{"formula": "LaYAg2Bi4", "space_group": "P4mm", "property": "optical response and colour of a metal", "method": {"name": "r²SCAN+rVV10", "program": "dft", "known_error": "In our tests on 21 metals, its reflectance near 633 nm missed the measured one by 4 percentage points in the median, but by 19 to 28 in copper, TiN and AuAl₂, and in an earlier test by 38 in VN."}, "notes": ["The spectrum is that of independent particles, without local fields or spin–orbit coupling. The free electrons' damping isn't calculated, but taken as 0.1 eV. The transitions between bands are smeared by 0.1 eV, and their lifetimes, which would smooth peaks and dips, are left out.", "A reflectance is a flat surface's at normal incidence, and the colour is that of its mirror reflection in daylight. They and ε are means over polarisations. The film is free-standing and has that mean ε, and the sunlight is AM1.5G. The sphere is far smaller than the wavelength, and a value for a range is a mean over photon energy.", "r²SCAN+rVV10 puts the filled d bands of Ag too high, so any transitions from them begin too low, in a true metal by some tenths of an eV. r²SCAN+rVV10 misplaces the f levels of La, so the transitions from or to them are unreliable.", "The lowest plasmon is taken as the first energy at which ε₁ rises through zero with an ε₂ under 2, or under 5 if that zero is sharp. The strongest peak of energy loss can lie far higher. Over 8 eV ε₁ often grazes zero, so the plasmon can be many eV wide, and another zero could have counted. Its energy hasn't been tested against measurement."], "structure": {"cell": {"a": 4.516, "c": 10.585}, "sites": [["La", "1a", 0, 0, 0], ["Y", "1b", 0.5, 0.5, 0.4919], ["Ag", "2c", 0.5, 0, 0.7377], ["Bi", "1a", 0, 0, 0.5589], ["Bi", "1b", 0.5, 0.5, 0.9188], ["Bi", "2c", 0.5, 0, 0.2522]], "relaxed_in": "r²SCAN+rVV10", "starting_structure": "a calculated one from the Open Quantum Materials Database"}, "values": {"unscreened_plasma_energy_of_free_electrons_eV": 4.43, "least_unscreened_plasma_energy_over_polarisations_eV": 2.34, "polarisation_of_plasmon_and_onset": "across c", "lowest_plasmon_eV": 12.5, "interband_onset_eV": null, "reflectance_percent": {"450 nm": 53, "550 nm": 51, "633 nm": 52, "650 nm": 51}, "permittivity_at_633_nm": {"ε1": 5.0, "ε2": 22}, "interband_ε2": {"0.5 eV": 43, "0.75 eV": 20, "1 eV": 13, "1.25 eV": 14, "1.5 eV": 16, "2 eV": 22, "3 eV": 17, "5 eV": 6.7}, "colour_CIELAB": {"L*": 77, "a*": 1, "b*": -1, "C*": 1}, "sunlight_absorbed_by_an_opaque_piece_percent": 44, "daylight_through_a_10_nm_film_percent": 22, "width_of_hyperbolic_range_eV": 0.04, "absorption_of_a_small_sphere_in_water_um2_per_um3": {"400 to 700 nm": 13, "700 to 1350 nm": 6.3}, "mean_interband_ε2_from_800_to_2500_nm": 18}, "ground_state": {"method": "r²SCAN+rVV10", "program": "dft", "energy_above_hull_meV_per_atom": 23, "magnetic_order": "none"}, "notes_on_the_results": {"notes": ["The free electrons' plasma energy is 4.43 eV (5.2 across c and 2.3 along c). The plasmon is given for light polarised across c, where the crystal conducts best. That polarisation's ε₁ first rises through zero at 1.49 eV, but with an ε₂ of 15 that is too damped to count as a plasmon. The lowest zero that is sharp, or has little loss, is the plasmon at 12.50 eV.", "Up to 8 eV, the mean ε₂ of the transitions between bands has a local peak of 22 at 2.0 eV. For light polarised across c, the ε₂ of the transitions between bands is already over 1 at 0.3 eV, the lowest energy that is looked at, so no onset is given. A clear window, in which it stays under 1 just above the plasmon, is looked for only where the plasmon lies under 5 eV.", "At 633 nm, depending on the polarisation, it reflects 50% across c and 55% along c, a contrast of 4 points by the unrounded values.", "The absorption of a small sphere of it in water has no strong, clear peak between 0.5 and 5 eV, but rises to 80 μm² per μm³ by 5 eV. The sphere's plasmon needs ε₁ near −3.5 and a small ε₂.", "From 0.46 eV to 1.48 eV, ε₁ is negative for one polarisation and positive for another, and that is the widest of several such stretches. But to count as hyperbolic it has to be larger in size than ε₂ in both, and no such range is 0.05 eV wide. Within that stretch it comes nearest at 1.11 eV, where ε is −15 + 14i across c and 16 + 15i along c.", "The remaining notes are on the crystal's structure and ground state.", "Spin–orbit coupling takes the ground state's density of states at the Fermi level from 0.40 to 0.30 per eV per atom."]}, "run_times": {"this_property": ["r²SCAN+rVV10 single point with independent-particle optics (8 atoms, 294 k-points, 147-point k-mesh for the optics, 138 bands, k·p interpolation between the k-points): 1.8 min on 4 vCPUs (AMD EPYC)."]}}